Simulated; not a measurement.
{"formula": "Ca3Sm2UP6", "space_group": "C2/m", "property": "band gap", "method": {"name": "HSE06, without phonons or spin–orbit coupling", "program": "our DFT code", "known_error": "We have no test on a narrow gap among heavy atoms with 4f electrons in the core, and in our tests on 56 compounds of Tl, Pb or Bi, HSE06 without spin–orbit coupling missed the measured gap by 0.5 eV on average, and was usually too wide."}, "notes": ["Real 4f levels can lie within the gap, and absorb light below it.", "Coordinates of k are in the reciprocal axes of the conventional cell.", "The remaining notes are on the crystal's structure and ground state.", "Sm is calculated as trivalent, with its 4f electrons held in the core, so their moment and levels are left out. Its PAW file is pslibrary's, regenerated with an added f projector that was set by agreement with VASP.", "Sm's empty 4f level may really lie below the conduction band, and narrow the gap.", "The ground state's values with spin–orbit coupling are our DFT code's without it, plus the changes that VASP finds in r²SCAN, since our DFT code can't add it with our PAW files that hold 4f electrons in the core."], "caution": "Some of these results are doubtful; see the notes after them.", "values": {"band_gap_eV": 1.24, "gap_type": "indirect", "valence_top_at": "zone-boundary point k = (0, 1, 0.5)", "conduction_bottom_at": "zone-boundary point k = (0, 1, 0)", "least_direct_gap_eV": 1.31, "least_direct_gap_at": "zone-boundary point k = (0.5, 0.5, −0.5)", "band_gap_with_spin_orbit_eV": null}, "structure": {"cell": {"a": 7.082, "b": 12.257, "c": 7.085, "beta": 109.53}, "sites": [["Ca", "2a", 0, 0, 0], ["Ca", "4g", 0, 0.33, 0], ["Sm", "4h", 0, 0.1663, 0.5], ["U", "2d", 0, 0.5, 0.5], ["P", "4i", 0.2658, 0, 0.7292], ["P", "8j", 0.2338, 0.3434, 0.7326]], "relaxed_in": "r²SCAN", "starting_structure": "a calculated one from the Alexandria database"}, "ground_state": {"method": "r²SCAN", "program": "our DFT code", "energy_above_hull_meV_per_atom": 34, "band_gap_eV": 0.74, "band_gap_with_spin_orbit_eV": 0.65, "magnetic_order_without_4f_moments": "none"}, "notes_on_the_results": {"notes": ["The gap with spin–orbit coupling isn't calculated, since our PAW files with 4f electrons in the core are only scalar-relativistic. The change that VASP finds in the ground state's gap can't stand in for it, since that gap is closed or may be inverted.", "Spin–orbit coupling, which is left out, may narrow this gap, or close or invert one so narrow."]}, "run_times": {"this_property": ["Our DFT code, HSE06 single point with band energies (12 atoms, 63 k-points, bands at 6 k-points): 5.2 min on 16 vCPUs (Intel Xeon)."]}}